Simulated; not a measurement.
{"formula": "WO3", "space_group": "P-1", "property": "vacancy", "of": {"defect": "W vacancy", "site": ["W", "2i", 0.2429, 0.022, 0.284], "charge": 0}, "method": {"name": "r²SCAN supercell, relaxed in a fixed cell", "program": "dft", "known_error": "In 25 pure metals the vacancy's energy was 0.3 eV from the measured one on average and up to 1.1 eV off, and five vacancies other than O's in compounds with a gap were 0.2 to 1.1 eV too low; no alloy or metallic compound was checked, and of magnetic compounds only two oxides, whose O vacancies were 0.3 and 0.9 eV too high."}, "notes": ["Those differ slightly, which adds to the error of any difference between the runs, and can by itself fail a check.", "It is in a supercell of 64 atoms that repeats every 10.5 Å.", "In the compound the chemical potential of W is at most its element's, and wherever it is lower, the vacancy costs less by as much.", "Only the neutral defect was calculated, though in a crystal with a gap a charged one may cost less.", "An element's sites are numbered in the order in which the structure lists them.", "The values leave out spin–orbit coupling.", "The remaining notes are on the crystal's structure and ground state.", "The gap in r²SCAN is typically 20 to 30% too narrow, by our tests."], "caution": "Some of these results are doubtful; see the notes after them.", "structure": {"cell": {"a": 7.361, "b": 7.525, "c": 7.734, "alpha": 89.02, "beta": 89.31, "gamma": 89.33}, "sites": [["W", "2i", 0.2429, 0.022, 0.284], ["W", "2i", 0.2488, 0.5244, 0.2167], ["W", "2i", 0.2514, 0.5292, 0.7192], ["W", "2i", 0.257, 0.0267, 0.7815], ["O", "2i", -0.0001, 0.9667, 0.2828], ["O", "2i", 0.0019, 0.4663, 0.7805], ["O", "2i", 0.2178, 0.5351, 0.4947], ["O", "2i", 0.2154, 0.0342, 1.0052], ["O", "2i", 0.2169, 0.2586, 0.276], ["O", "2i", 0.214, 0.7588, 0.7693], ["O", "2i", 0.2855, 0.7589, 0.2246], ["O", "2i", 0.2835, 0.2585, 0.731], ["O", "2i", 0.2823, 0.488, 0.9947], ["O", "2i", 0.2843, 0.9871, 0.5054], ["O", "2i", 0.4979, 0.4655, 0.282], ["O", "2i", 0.4996, 0.0331, 0.2153]], "relaxed_in": "r²SCAN", "starting_structure": "a measured one from the Crystallography Open Database"}, "values": {"formation_energy_with_its_atom_put_in_its_element_eV": 13.69, "element_as": "bcc W (space group Im-3m)", "change_of_net_moment_muB": 0.0}, "ground_state": {"method": "r²SCAN", "program": "dft", "energy_above_hull_meV_per_atom": 0, "magnetic_order": "none"}, "notes_on_the_results": {"notes": ["Of the sites that DFT relaxed, the cheapest is W1. With no atom moved, it would take 22.58 eV in a run without spin, and perhaps far less with spin.", "Relaxing moves the nearest atoms: 5 O by between 0.68 Å inwards and 0.15 Å outwards. That counts only the distance from the site, and the whole move is up to 1.73 Å. The distances that shorten by 0.4 Å or more, to under 3.6 Å, are 2 O–O from 2.74 to 1.27 Å, 1 O–W from 4.02 to 3.28 Å, 1 O–W from 4.59 to 3.48 Å, 1 O–O from 2.71 to 2.15 Å, 1 O–O from 3.30 to 2.74 Å, 1 O–O from 3.92 to 2.87 Å and 4 more, which may include new bonds.", "The crystal's gap in r²SCAN is 2.11 eV, and the vacancy leaves 2.0 empty states in it, about 0.8 eV above the valence band.", "Many real oxides, nitrides and halides trap a hole on one or two anions beside a cation's vacancy, and a functional without exact exchange tends to spread it. So such a vacancy's empty levels may lie much deeper in the gap, and nothing here shows that it is a shallow acceptor.", "One W lies 7.4 Å away, about as far as the supercell reaches, yet its bond to one O, which is 5.6 Å from the defect, goes from 1.84 to 2.06 Å. So the distortion may be that of the defect and its copies together, and a lone one's may differ. A learned potential (PET-OMat) gave DFT its first guesses. It also pushed the atoms around this vacancy to look for other minima, and the lowest that it reached in that way led DFT to the form that counts. Such a search can miss a still lower one. 18 further starting structures for DFT, on three of the sites, had a new bond or two between the vacancy's anions. Those gave no clearly lower form. Also relaxed: W4 from its first guess, 0.02 eV higher (its largest move is O's 1.82 Å and its shortest new contact is O–O at 1.26 Å); W2 from its first guess, 0.05 eV higher (its largest move is O's 1.56 Å and its shortest new contact is O–O at 1.24 Å); W1 from its first guess, 0.10 eV higher (its largest move is O's 1.81 Å and its shortest new contact is O–O at 1.25 Å); W3 from a pushed guess, 0.10 eV higher; W4 from a starting structure with bonded anions, 0.12 eV higher; W3 from the undistorted crystal, 0.12 eV higher; W3 from its first guess, 0.16 eV higher; W2 from a starting structure with bonded anions, 0.23 eV higher; W4 from the undistorted crystal, 0.24 eV higher; W2 from a starting structure with bonded anions, 0.26 eV higher; W1 from a starting structure with bonded anions, 0.30 eV higher; W2 from a starting structure with bonded anions, 0.31 eV higher; and 14 more."]}, "run_times": {"this_property": ["The learned potential PET-OMat, relaxations of a supercell with a vacancy (63 atoms, 4 defect positions): 4.2 min on 16 vCPUs (Intel Xeon).", "r²SCAN relaxation in a fixed cell, 37 runs (8 k-points): from 38 s (63 atoms, 11 steps) to 4.0 min (63 atoms, spin-polarised, 21 steps) on 16 vCPUs, summing to 64 min.", "r²SCAN single point, 70 runs: from 10 s (32 atoms, 54 k-points) to 74 s (63 atoms, 8 k-points, spin-polarised) on 16 vCPUs, summing to 48 min.", "r²SCAN single point (32 atoms, 16 k-points): 14 s on 4 vCPUs (AMD EPYC).", "r²SCAN single point, 2 runs (63 atoms, 8 k-points, spin-polarised): 66 s to 1.9 min each on 16 vCPUs (AMD EPYC).", "Together these used 32 vCPU-hours.", "Its runs, timed or not, include those on the perfect crystal, but not any shared ones behind its element's energy."]}}